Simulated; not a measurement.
{"formula": "MnNi5", "space_group": "Cm", "property": "electric field gradients and quadrupole couplings", "method": {"name": "r²SCAN", "program": "our DFT code", "known_error": "In our tests on 74 crystals, none a known magnet or with a U, 83 quadrupole couplings lay typically 10% from the measured ones, but small ones can be far off, and in four salts with nearly degenerate d orbitals Fe's Mössbauer splittings were mostly 1.6 to 3 times too large."}, "notes": ["The gradients are for atoms at rest. Vzz is the tensor's principal value of largest size. A coupling is the size of eQVzz/h, for the isotope's tabulated quadrupole moment Q (Stone, IAEA, INDC(NDS)-0833, 2021). A site's number counts its element's sites in the structure's order.", "The gradients are those of the magnetic state, whose order, uneven filling of the orbitals or slight distortion can give a site a gradient or an asymmetry that the structure's symmetry forbids. Where it makes a site's atoms differ, the largest is given. An NQR line leaves out the hyperfine field of that order, which would split it.", "The remaining notes are on the crystal's structure and ground state.", "r²SCAN can give a metal moments that are too large, or that the real one lacks, and can choose the wrong order."], "caution": "Some of these results are doubtful; see the notes after them.", "values": {"sites": {"Mn": {"Vzz_1e21_V_per_m2": 0.84, "asymmetry": 0.13, "Vzz_axis": "along b (towards a neighbouring Mn)", "isotope": "55Mn", "quadrupole_coupling_size_MHz": 6.69, "highest_NQR_line_MHz": 2.0}, "Ni1": {"Vzz_1e21_V_per_m2": -1.99, "asymmetry": 0.53, "isotope": "61Ni", "quadrupole_coupling_size_MHz": 7.8, "highest_NQR_line_MHz": 4.08}, "Ni2": {"Vzz_1e21_V_per_m2": -3.0, "asymmetry": 0.03, "isotope": "61Ni", "quadrupole_coupling_size_MHz": 11.7, "highest_NQR_line_MHz": 5.88}, "Ni3": {"Vzz_1e21_V_per_m2": 1.13, "asymmetry": 0.66, "isotope": "61Ni", "quadrupole_coupling_size_MHz": 4.43, "highest_NQR_line_MHz": 2.37}, "Ni4": {"Vzz_1e21_V_per_m2": 1.48, "asymmetry": 0.28, "isotope": "61Ni", "quadrupole_coupling_size_MHz": 5.8, "highest_NQR_line_MHz": 2.94}, "Ni5": {"Vzz_1e21_V_per_m2": -1.61, "asymmetry": 0.79, "isotope": "61Ni", "quadrupole_coupling_size_MHz": 6.29, "highest_NQR_line_MHz": 3.46}}}, "structure": {"cell": {"a": 9.169, "b": 2.548, "c": 5.903, "beta": 105.94}, "sites": [["Mn", "2a", 0, 0, 0], ["Ni", "2a", 0.0491, 0, 0.6], ["Ni", "2a", 0.3301, 0, 0.663], ["Ni", "2a", 0.3812, 0, 0.274], ["Ni", "2a", 0.6631, 0, 0.3352], ["Ni", "2a", 0.7209, 0, 0.9385]], "relaxed_in": "r²SCAN", "starting_structure": "a calculated one from the Alexandria database"}, "ground_state": {"method": "r²SCAN", "program": "our DFT code", "energy_above_hull_meV_per_atom": 86, "magnetic_order": "ferromagnetic"}, "notes_on_the_results": {"notes": ["By Löwdin's projections, Mn's d orbitals hold 5.72 electrons, and dxy + dx²−y² − (dxz + dyz)/2 − dz² is +0.02, with z along the axis of Vzz. These counts move charge from anions to cations, so they compare only between sites with like neighbours, and to about 0.03 electron. A positive imbalance makes Vzz more positive, but uneven p orbitals, which aren't counted, often outweigh it.", "The gradient at Ni1, Ni2, Ni3, Ni4 and Ni5 is less sure than the known error says. In our repeats of gradients over 0.3 × 10²¹ V/m² that passed our other checks, our DFT code's and VASP's sizes differed by over a quarter at 17 of 48 sites of Ni and 12 of 44 of Ir, against 4% of all others.", "At Ni1, Ni2, Ni3, Ni4 and Ni5, a coarser mesh of k-points may change the gradient by up to a quarter, or by 0.04 × 10²¹ V/m² where it is small.", "The remaining notes are on the crystal's structure and ground state.", "Another structure of this formula, one from Alexandria in space group Cmmm, lies 79 meV per atom below the crystal."]}, "run_times": {"this_property": ["Our DFT code, r²SCAN single point with electric field gradients, 2 runs (6 atoms, spin-polarised): 3.5 min (3,240 k-points) and 5.5 min (7,056 k-points) on 16 vCPUs (AMD EPYC).", "Our DFT code, r²SCAN single point (6 atoms, 1,536 k-points, spin-polarised): 2.0 min on 16 vCPUs (AMD EPYC).", "Together these used 3.0 vCPU-hours."]}}